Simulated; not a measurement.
{"formula": "Na3U2TiN6", "space_group": "C2/m", "property": "band gap", "method": {"name": "HSE06, without phonons or spin–orbit coupling", "program": "dft", "known_error": "We have no test on such magnets, and in our tests on four magnetic dioxides of actinides HSE06 missed the measured gap by 0.3 eV on average."}, "notes": ["Whether the gap is direct is judged in the zone of the magnetic cell, which is twice as large as the crystal's primitive cell and folds its bands.", "HSE06 with spin–orbit coupling isn't set up here for magnets.", "Spin–orbit coupling, which is left out, splits a partly filled f shell, and may change this gap markedly.", "The remaining notes are on the crystal's structure and ground state.", "A partly filled 5f shell has several states in r²SCAN, and a calculation can end in one that is up to 0.1 eV per atom above the lowest, with another gap and another ranking of the magnetic orders. In our tests, r²SCAN's volumes for metals with moments on uranium ran from 4% too small to 7% too large. In our tests against measurement, r²SCAN bound U₂N₃ too strongly, by 0.12 to 0.15 eV per atom, though it had UN's formation energy right.", "The ground state's two gaps alone don't show whether spin–orbit coupling has inverted the bands.", "r²SCAN can give a metal moments that are too large, or that the real one lacks, and can choose the wrong order."], "caution": "Some of these results are doubtful; see the notes after them.", "values": {"band_gap_eV": 1.87, "gap_type": "indirect", "least_direct_gap_eV": 1.92, "band_gap_with_spin_orbit_eV": null, "sizes_of_the_largest_moments_within_atomic_spheres_μB": {"U": 0.87}}, "structure": {"cell": {"a": 5.774, "b": 10.011, "c": 5.929, "beta": 108.71}, "sites": [["Na", "2a", 0, 0, 0], ["Na", "4g", 0, 0.3412, 0], ["U", "4h", 0, 0.1668, 0.5], ["Ti", "2d", 0, 0.5, 0.5], ["N", "4i", 0.2361, 0, 0.6862], ["N", "8j", 0.2243, 0.3375, 0.6863]], "relaxed_in": "r²SCAN", "starting_structure": "a calculated one from the Alexandria database"}, "ground_state": {"method": "r²SCAN", "program": "dft", "energy_above_hull_meV_per_atom": 14, "band_gap_eV": 0.0, "band_gap_with_spin_orbit_eV": 0.09, "magnetic_order": "antiferromagnetic", "kind_of_order_is_decided_in_this_method": false}, "notes_on_the_results": {"notes": ["HSE06's state is the lower of two that were found with the d or f orbitals filled differently, by 26 meV per atom.", "The structure was relaxed as a metal's, since r²SCAN leaves it no gap.", "The remaining notes are on the crystal's structure and ground state.", "The ground state's moments on uranium are the spins alone, without the orbital moments that spin–orbit coupling brings. The real moments on uranium, and their order, may be quite different, and in many such metals they vanish.", "The magnetic order is undecided, since the lowest states are too close to rank with confidence.", "The ground state's Fermi level lies about 0.3 eV above a gap of about 1.0 eV, with 2 electrons between them for every 24 atoms. DFT can miss strong correlation in the 5f bands of uranium, so the real states at the Fermi level may be quite different."]}, "run_times": {"this_property": ["HSE06 single point with band energies (24 atoms, 50 k-points, bands at 9 k-points, spin-polarised): 15 min on 16 vCPUs (Intel Xeon).", "HSE06 single point with band energies, 2 runs (24 atoms, 50 k-points, spin-polarised): 8.0 min (bands at 9 k-points) and 11 min (bands at 8 k-points) on 32 vCPUs (Intel Xeon).", "PBEsol+U single point, with its SCF unconverged (24 atoms, 12 k-points, spin-polarised): 2.6 min on 4 vCPUs (Intel Xeon).", "PBEsol+U single point, 2 runs (24 atoms, 12 k-points, spin-polarised): 73 s to 2.4 min each on 4 vCPUs (Intel Xeon).", "PBEsol+U search for the lowest filling of the orbitals (24 atoms, 12 k-points, spin-polarised, light settings): 13 min on 4 vCPUs (Intel Xeon).", "Together these used 16 vCPU-hours."]}}